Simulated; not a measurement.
{"layers_of": "iPr-amd", "formula": "C8H17N2", "series": "Only the coverage changes.", "abbreviations": {"iPr-amd": "N,N'-diisopropylacetamidinate, C8H17N2"}, "face": "CoAl(110)", "about": "Part of a network of reactions for the thermal atomic layer deposition of CoAl on itself. The slab was cut from the crystal at rev-vdW-DF2's lattice (a = 2.839 Å), and is 6.2 Å thick, with its lowest 50% of atoms held and Al and Co outermost. It's the face that NiAl and RhAl have lowest in rev-vdW-DF2, and its surface energy is 5% above that of CoAl's own lowest, (210), at the middle of the film's range of chemical potentials. In rev-vdW-DF2's tests of this slab with Cl, CO and an adatom, a finer k-mesh than the energies' moved an energy of adsorption by up to 0.02 eV (0.8%), a wider cell (where the site was the same) by 0.006 eV (0.3%), and more held layers by 0.04 eV (1.9%), where the percentages are of those energies' mean size. The clean slab has no moment in rev-vdW-DF2, but r²SCAN+rVV10 has a magnetic state that is 41 meV an atom lower, which isn't used.", "method": "Plane-wave PAW DFT in our DFT code. rev-vdW-DF2 made the structures and vibrations, from starts that learned potentials proposed, and r²SCAN+rVV10, optB88-vdW and RPBE are single points on those structures. optB88-vdW is close kin to rev-vdW-DF2, so their agreement shows little. RPBE has no dispersion, so it binds large fragments too weakly, to the slab and to each other. A star marks what is adsorbed. Energies are electronic, with no zero-point energy unless they say so. PET-MAD ran with D3 dispersion. The slab is Al56Co56, with its lowest 56 atoms held, in a cell of 1.60 nm² by 27.5 Å, with a dipole correction. Its k-mesh is 2×2 shifted for structures and 2×2 shifted for energies, which are extrapolated from a Gaussian smearing of 0.2 eV. Each energy had a search for lower electronic states. rev-vdW-DF2's also tested for a magnet, and the other methods have spin only where it found one. Each layer is the lowest that was found with every copy whole and touching the slab, and with no atom of the slab over about 1.8 Å from its site. It has to repeat with the cell, so an order that doesn't fit is missed. Copies may not come within bonding distance, of about 1.25 single bonds, except by metal, Si or B atoms, or as bare P. Nothing here tests a layer against breaking up, or against a compound of the film. The cell holds only a few copies, and some counts can't pack evenly in it. So where the binding jumps, and by how much, depends on the cell as well as on the ligand. ", "known_errors": ["Against 9 binding energies of H, O and small molecules on Ru, Rh and Ir, derived from measurements, the mean absolute error was 0.33 eV (29% of the mean size) in rev-vdW-DF2, 0.49 (43%) in r²SCAN+rVV10, 0.33 (29%) in optB88-vdW and 0.29 (25%) in RPBE. In rev-vdW-DF2, all of them were too strong. RPBE's error is mostly that of NH₃ and two alkanes, which it binds too weakly or not at all. In rev-vdW-DF2, 7 differences between them of over 0.2 eV (0.61 on average) were 25% off, and 100% had the right sign. So rev-vdW-DF2 missed our pass mark (0.2 eV and 25%, with differences under 50% off and 85% right in sign). Trends between faces are barely tested. No measured case had a halogen, a precursor or a large ligand, or was on Mo or a compound.", "Against the 7 densest layers seen in vacuum on Ru and Rh, the mean absolute error was 0.10 of a layer (17% of the mean size) in rev-vdW-DF2, 0.14 (23%) in r²SCAN+rVV10, 0.10 (17%) in optB88-vdW and 0.08 (14%) in RPBE. Ours end where one more molecule binds by under 30 kT, partly at assumed temperatures, and Cl's and Br's were 56% and 31% too dense in rev-vdW-DF2, though slow sticking may limit the measured ones. Against 2 measured falls of binding with coverage on Ru, the mean absolute error was 0.18 eV (41% of the mean size) in rev-vdW-DF2, 0.15 (34%) in r²SCAN+rVV10, 0.18 (40%) in optB88-vdW and 0.07 (16%) in RPBE. So rev-vdW-DF2 met our pass mark (20% in the layers, and 0.2 eV and 50% in the falls). No measured case was of a large ligand, or on Mo or a compound.", "For 42 random fragments and faces, a search twice as long from another seed differed by 0.010 eV a copy on average over 216 counts (4% of their mean change with coverage), and 0.24 at worst, where no atom of the slab had moved by over 0.8 Å. Where one had, it was 0.037 eV a copy on average over 69 counts (11% of their mean change with coverage), and 0.23 at worst.", "In 54 random cases with no spin in the narrower cells, VASP's r²SCAN+rVV10 gave the changes in a copy's mean energy with coverage within 0.011 eV of this program's on average (2.4% of their mean size), and 0.05 eV at worst."], "search": "At each count the learned potential PET-MAD began 64 to 96 relaxations, of ordered and random arrangements and of changes to the lowest. Another learned potential also ranked the lowest, with short anneals. DFT relaxed up to 5 of each count, and a lower one may exist.", "reaction": "8 CH4(g) + 2 NH3(g) → iPr-amd* + 10.5 H2(g)", "how_to_read": "A further copy's energy is the mean for those added since the row before. Structures have z from the clean slab's highest atom, and leave out H. Distances between copies leave out H.", "clean_face_in_rev-vdW-DF2": {"sides_Å": [[13.91, 0.0], [-4.64, 11.47]], "repeats_of_its_smallest_cell": 14, "work_function_eV": 5.01, "highest_atoms_Å": "Al 6.95 9.83 -2.12; Al 9.27 6.56 -2.12; Al 11.59 3.28 -2.12; Al 4.64 8.19 -2.12; Al 6.95 4.92 -2.12; Al 9.27 1.64 -2.12; Al 0.00 9.83 -2.12; Al 2.32 6.56 -2.12; Al 4.64 3.28 -2.12; Al 2.32 11.47 -2.12; Al -2.32 8.19 -2.12; Al 0.00 4.92 -2.12; Al 2.32 1.64 -2.12; Al 9.27 11.47 -2.12; Co 6.95 7.38 -2.14; Co 9.27 4.10 -2.14; Co 11.59 0.82 -2.14; Co 4.64 5.74 -2.14; Co 6.95 2.46 -2.14; Co 4.64 10.65 -2.14; Co 0.00 7.37 -2.14; Co 2.32 4.10 -2.14; Co 4.64 0.82 -2.14; Co 2.32 9.01 -2.14; Co 11.59 5.74 -2.14; Co 0.00 2.46 -2.14; Co -2.32 10.65 -2.14; Co 9.27 9.01 -2.14; Al 8.11 8.19 0.00; Al 10.43 4.92 0.00; Al 12.75 1.64 0.00; Al 5.79 6.56 0.00; Al 8.11 3.28 0.00; Al 10.43 0.00 0.00; Al 1.16 8.19 0.00; Al 3.48 4.92 0.00; Al 5.79 1.64 0.00; Al 3.48 9.83 0.00; Al -1.16 6.56 0.00; Al 1.16 3.28 0.00; Al 3.48 0.00 0.00; Al -3.48 9.83 0.00; Co 5.79 9.01 -0.19; Co 8.11 5.74 -0.19; Co 10.43 2.46 -0.19; Co 3.48 7.37 -0.19; Co 5.79 4.10 -0.19; Co 8.11 0.82 -0.19; Co -1.16 9.01 -0.19; Co 1.16 5.74 -0.19; Co 3.48 2.46 -0.19; Co 1.16 10.65 -0.19; Co 10.43 7.38 -0.19; Co -1.16 4.10 -0.19; Co 1.16 0.82 -0.19; Co 8.11 10.65 -0.19"}, "layers": [{"copies": 1, "per_nm²": 0.6, "each_further_copy_eV": {"rev-vdW-DF2": 5.13, "r²SCAN+rVV10": 5.83, "optB88-vdW": 5.01, "RPBE": 8.87, "range": "3.86 eV, 62% of their mean size (0.82 eV without RPBE)", "signs": "agree"}, "in_rev-vdW-DF2": {"copies_by_their_bonds": {"C to 1 Co; N to 1 Al and 1 Co (×2)": 1}, "bonds_to_the_slab_Å": {"C–Co": "2.05", "N–Al": "1.97 to 2.02", "N–Co": "2.02 to 2.04"}, "mean_bader_charge_e": -1.27, "work_function_eV": 4.17, "largest_move_of_a_slab_atom_Å": 0.18, "structure_Å": "C 4.10 11.46 2.88; C 3.03 11.61 1.83; N 2.30 10.40 1.49; C 1.70 9.57 2.61; C 2.69 8.72 3.41; C 0.77 10.37 3.50; N 2.40 12.83 1.63; C 2.49 14.01 2.56; C 1.45 13.86 3.67; C 3.84 14.46 3.12"}}, {"copies": 2, "per_nm²": 1.3, "each_further_copy_eV": {"rev-vdW-DF2": 5.18, "r²SCAN+rVV10": 5.89, "optB88-vdW": 5.0, "RPBE": 9.2, "range": "4.20 eV, 66% of their mean size (0.89 eV without RPBE)", "signs": "agree"}, "mean_of_all_copies_eV": {"rev-vdW-DF2": 5.15, "r²SCAN+rVV10": 5.86, "optB88-vdW": 5.0, "RPBE": 9.03}, "in_rev-vdW-DF2": {"copies_by_their_bonds": {"C to 1 Co; N to 1 Al and 1 Co (×2)": 2}, "bonds_to_the_slab_Å": {"C–Co": "2.04 to 2.05", "N–Al": "1.98 to 2.03", "N–Co": "2.02 to 2.04"}, "to_the_nearest_other_copy_Å": "3.55", "mean_bader_charge_e": -1.32, "work_function_eV": 3.65, "largest_move_of_a_slab_atom_Å": 0.18, "structure_Å": "C 7.46 6.66 2.87; C 7.28 5.58 1.83; N 8.25 4.60 1.66; C 9.38 4.37 2.62; C 10.25 5.54 3.09; C 8.86 3.56 3.82; N 5.90 5.26 1.49; C 4.92 4.98 2.60; C 5.35 3.82 3.49; C 4.44 6.19 3.41; C 0.59 1.71 2.88; C 0.39 0.64 1.83; N 1.34 -0.36 1.64; C 2.49 -0.64 2.57; C 3.35 0.50 3.11; C 2.04 -1.58 3.69; N -1.00 0.33 1.50; C -1.94 0.00 2.63; C -1.44 -1.14 3.51; C -2.43 1.19 3.45"}}, {"copies": 3, "per_nm²": 1.9, "each_further_copy_eV": {"rev-vdW-DF2": 5.84, "r²SCAN+rVV10": 6.53, "optB88-vdW": 5.57, "RPBE": 10.44, "range": "4.87 eV, 69% of their mean size (0.96 eV without RPBE)", "signs": "agree"}, "mean_of_all_copies_eV": {"rev-vdW-DF2": 5.38, "r²SCAN+rVV10": 6.08, "optB88-vdW": 5.19, "RPBE": 9.5}, "in_rev-vdW-DF2": {"copies_by_their_bonds": {"C to 1 Co; N to 1 Al and 1 Co (×2)": 2, "N to 1 Co (×2)": 1}, "bonds_to_the_slab_Å": {"C–Co": "1.98 to 2.03", "N–Al": "1.95 to 2.08", "N–Co": "1.96 to 2.07"}, "to_the_nearest_other_copy_Å": "3.31 to 3.34", "mean_bader_charge_e": -1.11, "work_function_eV": 3.24, "largest_move_of_a_slab_atom_Å": 0.27, "structure_Å": "C 6.17 10.44 4.05; C 6.47 10.15 2.59; N 5.70 9.28 1.92; C 4.66 8.50 2.66; C 3.53 9.29 3.32; C 5.27 7.42 3.56; N 7.45 10.83 1.96; C 8.15 11.91 2.73; C 9.17 11.40 3.78; C 7.24 13.03 3.24; C -3.25 8.62 2.76; C -2.72 7.62 1.75; N -3.35 6.36 1.67; C -4.19 5.98 2.85; C -3.89 4.54 3.25; C -5.67 6.23 2.68; N -1.31 7.69 1.47; C -0.38 7.70 2.63; C -0.68 6.56 3.60; C -0.20 9.05 3.33; C 3.98 1.44 2.81; C 4.25 2.56 1.82; N 3.33 3.61 1.65; C 2.22 3.95 2.59; C 1.39 2.86 3.23; C 2.74 4.94 3.63; N 5.64 2.83 1.53; C 6.61 2.94 2.68; C 6.08 3.77 3.84; C 7.20 1.61 3.17"}}, {"copies": 4, "per_nm²": 2.5, "each_further_copy_eV": {"rev-vdW-DF2": 9.69, "r²SCAN+rVV10": 10.42, "optB88-vdW": 9.33, "RPBE": 14.15, "range": "4.82 eV, 44% of their mean size (1.09 eV without RPBE)", "signs": "agree"}, "mean_of_all_copies_eV": {"rev-vdW-DF2": 6.46, "r²SCAN+rVV10": 7.17, "optB88-vdW": 6.23, "RPBE": 10.67}, "in_rev-vdW-DF2": {"copies_by_their_bonds": {"H to 1 Co; N to 1 Co (×2)": 3, "H to 1 Co; N to 1 Al": 1}, "bonds_to_the_slab_Å": {"H–Co": "1.66 to 1.84", "N–Al": "1.98", "N–Co": "1.97 to 2.00"}, "to_the_nearest_other_copy_Å": "3.11 to 3.26", "mean_bader_charge_e": -0.66, "work_function_eV": 3.36, "largest_move_of_a_slab_atom_Å": 0.75, "structure_Å": "C 1.74 7.96 3.81; C 2.19 7.20 2.57; N 3.34 7.55 1.97; C 4.22 8.40 2.81; C 5.60 8.64 2.24; C 4.47 7.88 4.26; N 1.35 6.30 2.04; C 0.45 5.59 3.00; C -1.00 6.06 3.04; C 0.88 5.42 4.48; C 6.71 5.39 4.11; C 6.93 5.16 2.62; N 7.95 5.79 1.98; C 8.93 6.46 2.89; C 9.95 7.35 2.21; C 9.70 5.46 3.75; N 6.07 4.38 1.96; C 5.02 3.63 2.73; C 3.79 4.46 3.07; C 5.47 2.82 3.93; C 8.48 10.31 2.49; C 8.39 11.51 3.38; N 8.27 12.69 2.69; C 8.69 13.87 3.46; C 7.85 14.19 4.72; C 10.20 13.72 3.74; N 8.50 11.49 4.67; C 8.79 10.35 5.52; C 7.65 9.33 5.63; C 10.14 9.68 5.23; C 6.76 0.01 4.19; C 6.80 -0.05 2.67; N 5.77 -0.61 1.99; C 4.60 -1.02 2.81; C 3.88 -2.26 2.29; C 3.56 0.10 3.06; N 7.88 0.44 2.03; C 9.07 0.93 2.80; C 9.64 0.12 3.98; C 8.97 2.39 3.22"}}], "denser_layers": "With 5 copies DFT's relaxations left no such layer: one of the slab's atoms left its site (1 start). Beyond 3 in the cell further copies bind over 3.5 eV more weakly than a lone one in rev-vdW-DF2, so those rows are forced packings. A real layer may saturate well before that.", "whether_the_methods_agree_on_further_copies": {"margin_eV": 0.05, "on_each_member's_sign": {"agree": 4, "disagree": 0}, "on_each_pair's_order": {"agree": 5, "disagree": 0, "too_close_to_tell": 1}}, "doubts": ["Some of these results are doubtful; see the notes after them."], "notes_on_the_results": {"doubts": ["The layer of 1 had the program's warning on its electronic state: unconfirmed nonmagnetic state."]}, "run_times": ["a search for a fragment's layers with the learned potential PET-MAD (247 atoms): 4,675 s on 16 vCPUs (AMD EPYC).", "anneals by molecular dynamics, and relaxations with a learned potential, and not DFT, 5 runs (139 to 247 atoms): 65 to 146 s each on one shared H100.", "relaxations with a learned potential, and not DFT, 5 runs (139 to 247 atoms): 1 to 3 s each on one shared H100.", "rev-vdW-DF2 relaxation of a slab in our DFT code, 20 runs (112 to 247 atoms): 90 to 1,236 s each on 16 vCPUs (AMD EPYC, Intel Xeon).", "rev-vdW-DF2 single point on a slab in our DFT code, with a search for lower electronic states, 6 runs (112 to 220 atoms): 52 to 2,586 s each on 16 vCPUs (AMD EPYC).", "r²SCAN+rVV10 single point on a slab in our DFT code, with a search for lower electronic states, 5 runs (112 to 220 atoms): 162 to 335 s each on 16 vCPUs (AMD EPYC).", "optB88-vdW single point on a slab in our DFT code, with a search for lower electronic states, 5 runs (112 to 220 atoms): 51 to 106 s each on 16 vCPUs (AMD EPYC).", "RPBE single point on a slab in our DFT code, with a search for lower electronic states, 5 runs (112 to 220 atoms): 43 to 68 s each on 16 vCPUs (AMD EPYC)."]}